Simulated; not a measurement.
{"formula": "FeH2Cl2", "space_group": "Cccm", "property": "orbital make-up of the electronic states", "method": {"name": "r²SCAN+U+rVV10 (U = 2.5 eV on Fe), with Löwdin's projections of the states", "program": "our DFT code", "known_error": "In our tests on eleven compounds of Cr to Ni, VASP's U, which acts on other orbitals than our DFT code's, gave the d states 1 to 9 points more of the valence edge, in one made the lowest empty state another band's, and moved the d states' centre up by up to 0.4 eV and the anion's p down by up to 0.6 in the five where those were compared, while another choice of orbitals often changes a share by 10 to 60% of itself."}, "notes": ["Our DFT code projects the states on free atoms' orbitals, made orthogonal by Löwdin's method, and our own script averages over energy, so counts and shares are approximate.", "A shell's centre is the mean energy of the middle 80% of its filled states, over all its element's atoms, and its marks are the means around their 10% and 90% points. Its count includes its share of the bonds, so a formally empty shell has one too.", "Energies are from the valence-band top, and states are counted down to −12 eV, or −17 for Cl 3p. A shell may have gaps between its marks, so its centre is a mean and needn't be a level. Weight in a distant band can pull a mark far out, and the centre too.", "The U lowers the filled states of the shell that it acts on and raises the empty ones, so these figures depend on its size.", "The shares of the highest filled and the lowest empty state are means over any states that are degenerate with them. Those within 0.3 eV can differ, since a flatter band nearby can outweigh that state.", "The rest of the states lies in shells that aren't named, such as most elements' outer s, or in no orbital, as between the atoms. Most metals' empty p shells aren't projected on, so their neighbours' counts and shares take in part of that weight.", "The remaining notes are on the crystal's structure and ground state.", "In our tests on five chlorides and bromides, the gap in r²SCAN with a U was up to 1.5 eV too narrow.", "r²SCAN+U+rVV10 can choose the wrong magnetic order, or give one to a crystal that really has none."], "caution": "The crystal's structure or ground state is in some doubt; see the notes after the results.", "structure": {"cell": {"a": 5.355, "b": 5.513, "c": 12.793}, "sites": [["Fe", "4a", 0, 0, 0.25], ["H", "8l", 0.199, 0.296, 0], ["Cl", "8k", 0.25, 0.25, 0.3518]], "relaxed_in": "r²SCAN+U+rVV10 (U = 2.5 eV on Fe)", "starting_structure": "a calculated one from the Alexandria database"}, "values": {"filled_shells": {"Fe 3d": {"electrons_per_atom": 6.2, "centre_eV": -3.73, "lower_mark_eV": -5.4, "upper_mark_eV": -0.6}, "H 1s": {"electrons_per_atom": 1.0, "centre_eV": -4.42, "lower_mark_eV": -5.1, "upper_mark_eV": -3.3}, "Cl 3p": {"electrons_per_atom": 5.6, "centre_eV": -2.86, "lower_mark_eV": -4.9, "upper_mark_eV": -1.5}}, "shares_within_0.3_eV_of_the_valence_band_top_percent": {"Fe 3d": 78, "Cl 3p": 21, "the rest": 2}, "shares_within_0.3_eV_of_the_conduction_band_bottom_percent": {"Fe 3d": 90, "Cl 3p": 6, "the rest": 3}, "shares_of_the_highest_filled_state_percent": {"Fe 3d": 69, "Cl 3p": 29, "the rest": 1}, "shares_of_the_lowest_empty_state_percent": {"Fe 3d": 91, "Cl 3p": 4, "H 1s": 1, "the rest": 4}}, "ground_state": {"method": "r²SCAN+U+rVV10", "program": "our DFT code", "energy_above_hull_meV_per_atom": 59, "magnetic_order": "antiferromagnetic"}, "notes_on_the_results": {"notes": ["The remaining notes are on the crystal's structure and ground state.", "The crystal's relaxation began in space group C2/c with 10 atoms in the primitive cell, and ended within 0.03 Å of the higher symmetry of space group Cccm.", "The electrons with a U may settle in several states, and this is the lowest that a search found in this cell."]}, "run_times": {"this_property": ["Our DFT code, r²SCAN+U+rVV10 single point with density of states (20 atoms, 75 k-points, 550-point k-mesh for the density of states, spin-polarised): 2.0 min on 16 vCPUs (Intel Xeon)."]}}